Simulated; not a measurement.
{"formula": "Li4CuAt5", "space_group": "R3m", "property": "electric field gradients and quadrupole couplings", "method": {"name": "r²SCAN+rVV10", "program": "dft", "known_error": "In our tests on 74 crystals, 83 quadrupole couplings of various elements lay typically 10% from the measured ones, and within 25% four times in five, though small ones can be far off."}, "notes": ["The gradients are for atoms at rest. Vzz is the tensor's principal value of largest size. A coupling is the size of eQVzz/h, for the isotope's tabulated quadrupole moment Q (Stone, IAEA, INDC(NDS)-0833, 2021). A site's number counts its element's sites in the structure's order.", "Spin–orbit coupling is left out, which can move the gradients at and beside At. In our tests it moved some heavy elements' by next to nothing, and Bi's in Bi₂Se₃ by over half.", "The remaining notes are on the crystal's structure and ground state.", "Nearly all the compounds of At from which the hull is built are copies of like elements' compounds, so a missing competing phase is likelier than usual.", "Spin–orbit coupling, left out unless a result names it, is strong in At. In our r²SCAN tests it raised four astatides' formation energies by 0.2 eV per At atom, lowered KAtF₄'s by as much, and narrowed the astatides' gaps by up to 0.9 eV.", "The gap in r²SCAN+rVV10 is typically 20 to 30% too narrow, by our tests.", "With spin–orbit coupling a gap in r²SCAN+rVV10 is usually too narrow, so it needn't be nearer the real one than the gap without."], "values": {"sites": {"Li1": {"Vzz_1e21_V_per_m2": 0.0}, "Li2": {"Vzz_1e21_V_per_m2": 0.0}, "Li3": {"Vzz_1e21_V_per_m2": 0.0}, "Li4": {"Vzz_1e21_V_per_m2": 0.0}, "Cu": {"Vzz_1e21_V_per_m2": -0.52, "asymmetry": 0.0, "Vzz_axis": "along c (towards a neighbouring At)", "isotope": "63Cu", "quadrupole_coupling_size_MHz": 2.76, "highest_NQR_line_MHz": 1.38}, "At1": {"Vzz_1e21_V_per_m2": -41.3, "asymmetry": 0.0}, "At2": {"Vzz_1e21_V_per_m2": 4.72, "asymmetry": 0.0}, "At3": {"Vzz_1e21_V_per_m2": 4.83, "asymmetry": 0.0}, "At4": {"Vzz_1e21_V_per_m2": 29.0, "asymmetry": 0.0}, "At5": {"Vzz_1e21_V_per_m2": 4.6, "asymmetry": 0.0}}}, "structure": {"cell": {"a": 4.553, "c": 56.582}, "sites": [["Li", "3a", 0, 0, 0], ["Li", "3a", 0, 0, 0.1974], ["Li", "3a", 0, 0, 0.4015], ["Li", "3a", 0, 0, 0.5985], ["Cu", "3a", 0, 0, 0.8003], ["At", "3a", 0, 0, 0.1472], ["At", "3a", 0, 0, 0.3514], ["At", "3a", 0, 0, 0.5484], ["At", "3a", 0, 0, 0.7523], ["At", "3a", 0, 0, 0.9499]], "relaxed_in": "r²SCAN+rVV10", "starting_structure": "a guess, made by putting other elements into another crystal's structure, with its cell estimated from like compounds, by learned potentials and a fit to DFT's volumes"}, "ground_state": {"method": "r²SCAN+rVV10", "program": "dft", "energy_above_hull_meV_per_atom": 31, "magnetic_order": "none"}, "notes_on_the_results": {"notes": ["By Löwdin's projections, Cu's d orbitals hold 9.94 electrons, and dxy + dx²−y² − (dxz + dyz)/2 − dz² is −0.01, with z along the axis of Vzz. These counts move charge from anions to cations, so they compare only between sites with like neighbours, and to about 0.03 electron. A positive imbalance makes Vzz more positive, but uneven p orbitals, which aren't counted, often outweigh it.", "At Li1, Li2, Li3 and Li4, Vzz is under 0.005 in size, and is counted as zero.", "We haven't compared a gradient at At1, At2, At3, At4 and At5 with measurement, so the known error doesn't cover it."]}, "run_times": {"this_property": ["r²SCAN+rVV10 single point with electric field gradients (10 atoms, 128 k-points): 66 s on 4 vCPUs (Intel Xeon).", "r²SCAN+rVV10 single point (10 atoms, 128 k-points): 78 s on 4 vCPUs (Intel Xeon).", "Together these used 9.6 vCPU-minutes."]}}